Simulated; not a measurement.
{"formula": "Ba3InP3", "space_group": "Pnma", "property": "band gap under pressure", "method": {"name": "r²SCAN+rVV10, from cells of slightly less and more volume with the shape and atoms relaxed, at 0 K", "program": "dft", "known_error": "In our tests of r²SCAN on nine mostly stiff crystals without moments, the gap's dE/d ln V was on average 1.0 eV from the measured one and its dE/dP 7 meV per GPa, though a soft crystal's error per GPa can be many times that."}, "caution": "The crystal's structure or ground state is in some doubt; see the notes after the results.", "structure": {"cell": {"a": 13.748, "b": 4.5, "c": 14.124}, "sites": [["Ba", "4c", 0.0829, 0.25, 0.1066], ["Ba", "4c", 0.2768, 0.25, 0.303], ["Ba", "4c", 0.3652, 0.25, 0.0021], ["In", "4c", 0.0529, 0.25, 0.7038], ["P", "4c", 0.0409, 0.25, 0.3503], ["P", "4c", 0.0843, 0.25, 0.8835], ["P", "4c", 0.2294, 0.25, 0.6303]], "relaxed_in": "r²SCAN+rVV10", "starting_structure": "a calculated one from the Alexandria database"}, "values": {"gap_slope_with_pressure_meV_per_GPa": -33.8, "gap_slope_with_log_volume_eV": 1.24, "least_direct_gap_slope_with_log_volume_eV": 1.24, "hydrostatic_bulk_modulus_GPa": 36.8}, "ground_state": {"method": "r²SCAN+rVV10", "program": "dft", "energy_above_hull_meV_per_atom": 0, "band_gap_eV": 0.84, "magnetic_order": "none"}, "notes_on_the_results": {"notes": ["With 2% less and more volume (steps of 0.02 in ln V), and the shape and atoms relaxed, the pressure changes by +0.77 and −0.71 GPa, which is a bulk modulus of 36.8 GPa. Each 1% of volume changes a by 0.36%, b by 0.22% and c by 0.42%.", "The r²SCAN+rVV10 gap changes by −26 meV when squeezed and by +24 meV when stretched, so dE/d ln V is 1.24 eV and dE/dP is −33.8 meV per GPa.", "The gap stays direct, so the least direct gap has nearly the same slope.", "The remaining notes are on the crystal's structure and ground state.", "Learned potentials relaxed some other structures of this formula and put them higher, and DFT didn't calculate them, so one may still be lower.", "At its size, the gap in r²SCAN+rVV10 is typically 20 to 40% too narrow, by our tests, and can be under half the real one."]}, "run_times": {"this_property": ["r²SCAN+rVV10 relaxation in a fixed cell, 6 runs (28 atoms, 60 k-points): from 30 s (3 steps) to 54 s (5 steps) on 16 vCPUs, summing to 4.0 min.", "r²SCAN+rVV10 single point with band energies, 3 runs (28 atoms, 32 k-points, bands at 21 k-points): 16 to 19 s each on 16 vCPUs (AMD EPYC), summing to 54 s.", "Together these used 78 vCPU-minutes."]}}